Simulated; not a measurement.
{"formula": "Ba2Rh2Zn", "space_group": "Immm", "property": "plasma frequency and Fermi velocity", "method": {"name": "r²SCAN", "program": "The DFT code and BoltzTraP2 26.3.1", "known_error": "In our tests on 28 metals, its plasma frequencies missed the measured ones by 13% in the median and were mostly too high, most of all in the magnets Fe and FeSn, at 1.7 and 2.6 times the measured."}, "notes": ["BoltzTraP2 interpolated the bands from 283 irreducible k-points. The sums over the Fermi surface are at 300 K, without spin–orbit coupling. The plasma frequency is Drude's, unscreened. All electrons are taken to have one mean free path λ, which isn't calculated. Correlations that make electrons heavier are left out."], "structure": {"cell": {"a": 4.222, "b": 6.101, "c": 9.578}, "sites": [["Ba", "4i", 0, 0, 0.3079], ["Rh", "4g", 0, 0.2339, 0], ["Zn", "2b", 0, 0.5, 0.5]], "relaxed_in": "r²SCAN", "starting_structure": "a calculated one from the Open Quantum Materials Database"}, "values": {"plasma_frequency_eV": 3.53, "rms_fermi_velocity_1e5_m_per_s": 5.64, "resistivity_times_mean_free_path_1e-16_ohm_m2": 23.5, "lowest_plasma_frequency_eV": 3.07, "highest_plasma_frequency_eV": 4.03, "resistivity_times_mean_free_path_along_best_axis_1e-16_ohm_m2": 18.8, "resistivity_times_mean_free_path_along_worst_axis_1e-16_ohm_m2": 28.2}, "ground_state": {"method": "r²SCAN", "program": "dft", "energy_above_hull_meV_per_atom": 18, "magnetic_order": "none"}, "notes_on_the_results": {"notes": ["The plasma frequency is 4.03 eV along a, 3.41 along b and 3.07 along c, with a root mean square of 3.53. On their own k-mesh, these sums have 0.37 states per eV and atom at the Fermi level.", "The resistivity times λ is 18.8 × 10⁻¹⁶ Ω m² along a, 25.6 along b and 28.2 along c, with a harmonic mean of 23.5.", "The remaining notes are on the crystal's structure and ground state.", "The crystal lies 18 meV per atom above another structure of this formula, one from Alexandria in space group R-3m."]}, "run_times": {"this_property": ["r²SCAN single point with band energies, 2 runs (5 atoms, 432 k-points): 14 s (bands at 106 k-points) and 17 s (bands at 283 k-points) on 4 vCPUs (AMD EPYC).", "r²SCAN single point with band energies (5 atoms, 432 k-points, bands at 320 k-points): 9 s on 16 vCPUs (AMD EPYC).", "BoltzTraP2, band interpolation and Boltzmann transport, 2 runs (5 atoms, 3 bands): 5 s (106 irreducible k-points) and 5 s (283 irreducible k-points) on 4 vCPUs (AMD EPYC).", "Together these used 5.1 vCPU-minutes."]}}